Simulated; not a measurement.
{"formula": "Rb2CaMgSb2", "space_group": "P-4m2", "property": "relaxed structure and formation energy", "method": {"name": "r²SCAN+rVV10", "program": "dft"}, "notes": ["A learned potential took the relaxation's first steps, and DFT finished it. No distortion of lower symmetry was looked for, except any that an order of spins or orbitals brings, so the crystal may be unstable against one.", "The values with spin–orbit coupling rest on a further run, with no atom moved. All the others leave it out.", "The hull is built from a list of measured and predicted phases of these elements, in the same method. Most of those were relaxed by a learned potential and then loosely by DFT, which in a few left the potential's cell as it was.", "The formation energy is relative to bcc Rb, fcc Ca, hcp Mg and rhombohedral Sb.", "Our list of phases has no other structure of this formula, so none was compared.", "The gap in r²SCAN+rVV10 is typically 20 to 30% too narrow, by our tests.", "With spin–orbit coupling a gap in r²SCAN+rVV10 is usually too narrow, so it needn't be nearer the real one than the gap without."], "values": {"formation_energy_eV_per_atom": -0.857, "energy_above_hull_meV_per_atom": 6, "cohesive_energy_eV_per_atom": 2.74, "band_gap_eV": 1.66, "gap_is_direct": false, "least_direct_gap_eV": 1.71, "density_g_per_cm3": 3.61, "volume_Å3_per_atom": 36.69, "magnetic_order": "none", "formation_energy_with_spin_orbit_eV_per_atom": -0.857, "band_gap_with_spin_orbit_eV": 1.5, "least_direct_gap_with_spin_orbit_eV": 1.55, "dimensions_of_bonding": 3, "is_polar": false, "nearest_neighbours_Å": {"Ca–Sb": 3.05, "Mg–Sb": 3.05, "Rb–Sb": 3.77}, "neighbours": {"Rb": "5 Sb (1 at 3.77 and 4 at 3.85 Å), 2 Ca at 3.97 Å, 2 Mg at 3.97 Å and 4 Rb at 4.32 Å", "Ca": "4 Sb at 3.05 Å, 4 Mg at 3.60 Å and 4 Rb at 3.97 Å", "Mg": "4 Sb at 3.05 Å, 4 Ca at 3.60 Å and 4 Rb at 3.97 Å", "Sb": "2 Ca at 3.05 Å, 2 Mg at 3.05 Å and 5 Rb (1 at 3.77 and 4 at 3.85 Å)"}, "lowest_mixture_of_other_formulas": [{"formula": "RbCaSb", "space_group": "P4/nmm", "share_of_atoms": 0.5, "formation_energy_eV_per_atom": -0.991, "structure_is_from": "the Materials Project"}, {"formula": "RbMgSb", "space_group": "P4/nmm", "share_of_atoms": 0.5, "formation_energy_eV_per_atom": -0.735, "structure_is_by_analogy": true}], "energy_above_that_mixture_meV_per_atom": 6}, "structure": {"cell": {"a": 5.09, "c": 8.496}, "sites": [["Rb", "2g", 0, 0.5, 0.3589], ["Ca", "1a", 0, 0, 0], ["Mg", "1b", 0.5, 0.5, 0], ["Sb", "2g", 0, 0.5, 0.8025]], "relaxed_in": "r²SCAN+rVV10", "before_relaxation": {"source": "a calculated one from the Open Quantum Materials Database", "space_group": "P-4m2", "cell": {"a": 5.134, "c": 8.643}, "sites": [["Rb", "2g", 0, 0.5, 0.3567], ["Ca", "1a", 0, 0, 0], ["Mg", "1b", 0.5, 0.5, 0], ["Sb", "2g", 0, 0.5, 0.8024]]}}, "notes_on_the_results": {"notes": ["No moments survive from a start with parallel spins.", "The band gap is indirect, from Z to Γ. The least direct gap lies at Γ."], "on_the_method": {"known_error": "On compounds with a large volume per atom in our tests, it missed measured formation enthalpies by 0.06 eV per atom and volumes by 1.7% on average. Its competing phases and elements may have used any of our builds. Put on one zero, their energies agreed within 0.13 meV per atom in nine of ten, but about one magnetic run in fifty ended in another state."}}, "run_times": {"relaxation_and_ground_state": ["The learned potential PET-MAD, first guess at the structure, which DFT may not use (6 atoms): 18 s on 4 vCPUs (Intel Xeon).", "r²SCAN+rVV10 single point, 2 runs (6 atoms): 5 s (36 k-points) and 9 s (75 k-points, spin-polarised) on 4 vCPUs (AMD EPYC).", "r²SCAN+rVV10 relaxation, 2 runs (6 atoms): 14 s (150 k-points, 4 steps) and 18 s (75 k-points, 5 steps) on 4 vCPUs.", "r²SCAN+rVV10 single point with band energies, 4 runs (6 atoms, 75 k-points): from 6 s (bands at 6 k-points) to 18 s (bands at 40 k-points) on 4 vCPUs, summing to 38 s.", "r²SCAN+rVV10+SOC single point with band energies (6 atoms, 36 k-points, bands at 11 k-points): 12 s on 4 vCPUs (AMD EPYC).", "r²SCAN+rVV10+SOC single point with band energies (6 atoms, 36 k-points, with a search for the band edges over many further k-points): 11 s on 16 vCPUs (AMD EPYC).", "Together these used 11 vCPU-minutes."]}}